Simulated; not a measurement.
{"formula": "AcNiIrO6", "space_group": "P312", "property": "refractive index and optical absorption", "method": {"name": "r²SCAN+U by independent particles, moved to HSE06's gap, without excitons, local fields, phonons or spin–orbit coupling", "program": "dft", "known_error": "We have no test on magnets, and in our tests on 54 other crystals with direct gaps over 1.2 eV, it missed the refractive index measured below the gap by 3% on average."}, "notes": ["Spin–orbit coupling, which is left out, may change the gap and this spectrum.", "The onsets share the error of HSE06's gap. In our tests on 44 magnetic insulators of 3d metals, HSE06 missed the measured gap, mostly an edge of absorption, by 0.7 eV on average, and was usually too wide.", "The remaining notes are on the crystal's structure and ground state.", "With spin–orbit coupling a gap in r²SCAN+U is usually too narrow, so it needn't be nearer the real one than the gap without.", "The magnetic orders were compared without spin–orbit coupling, which is strong on Ir, and can change which is lowest.", "r²SCAN+U can choose the wrong magnetic order, or give one to a crystal that really has none."], "caution": "Some of these results are doubtful; see the notes after them.", "values": {"refractive_index_at_long_wavelengths": 2.71, "electronic_permittivity": 7.33, "refractive_index_at_589_nm": 3.08, "refractive_index_at_589_nm_by_polarisation": {"across c": 3.3, "along c": 2.6}, "birefringence_at_long_wavelengths": 0.347, "birefringence_at_589_nm": 0.872, "abbe_number": null, "onset_of_direct_absorption_at_1_per_μm_eV": 1.75, "onset_above_band_gap_eV": 0.04, "onset_of_direct_absorption_at_10_per_μm_eV": 1.89, "direct_absorption_at_589_nm_per_μm": 25, "efficiency_of_an_ideal_solar_cell_0.5_μm_thick_by_direct_absorption_percent": 27.7}, "structure": {"cell": {"a": 5.134, "c": 5.362}, "sites": [["Ni", "1a", 0, 0, 0], ["Ac", "1d", "1/3", "2/3", 0.5], ["Ir", "1e", "2/3", "1/3", 0], ["O", "6l", 0.3381, 0.0439, 0.7997]], "relaxed_in": "r²SCAN+U (U = 2.4 eV on Ni)", "starting_structure": "a calculated one from the Alexandria database"}, "ground_state": {"method": "r²SCAN+U", "program": "dft", "energy_above_hull_meV_per_atom": 31, "magnetic_order": "antiferromagnetic"}, "notes_on_the_results": {"notes": ["Every transition is moved up by 1.10 eV, which makes the least direct gap 1.71 eV, as in HSE06. That is also its band gap.", "The transition across r²SCAN+U's least direct gap is weak: its Kane energy 2|p|²/m is 0.03 eV, as a mean over polarisations (0.03 across c and 0.02 along c). No transition at that point up to 3.0 eV higher has a mean Kane energy of 1 eV.", "Some polarisation reaches 1 per μm at 1.72 eV, and at 1.81 eV all of them do, a spread of 0.09 eV.", "Up to 9 eV, the mean ε₂, smoothed by 0.1 eV, has 5 peaks, of which the lowest in energy and the most prominent are 6.8 at 2.1 eV, 7.6 at 3.5 eV, 2.7 at 5.7 eV and 6.9 at 7.9 eV.", "Light of 589 nm lies above the direct gap, so the index there is the real part of a complex one, which we haven't tested and which can change fast with the wavelength. The mean index doesn't rise from 656 nm to 486, where it is 3.67 and 2.61, so it has no Abbe number.", "Sunlight (AM1.5G) offers 22.1 mA/cm² above the band gap of 1.71 eV, of which a film 500 nm thick on a mirror, with no reflection at its front, absorbs 21.3. With only the radiative loss of a perfect absorber with that gap, a film's efficiency would be 27.7%. That is as uncertain as the absorption near the edge.", "The shift exceeds the gap that it corrects, so the strength of the absorption near the edge is uncertain. Where that absorption is strong, the index is uncertain too, even at long wavelengths. In a magnet one shift for all transitions is crude, and those within an ion's own shell, which colour many such crystals, are missing. Its magnetic order, with its orbitals, has less symmetry than the given structure, and so adds to any difference between polarisations. Domains, or warmth, would average that part out. If p, d or f levels of Ir form a band edge, spin–orbit coupling mixes them, which can brighten a weak or forbidden transition, though not one that parity forbids, and can shrink the spread between polarisations.", "The order of its spins splits polarisations that the given structure makes alike, so the spread of the onsets is unsure, and the birefringence may owe something to that order.", "HSE06 can hold up moments and open a false gap in a compound of a 4d or 5d metal that is really a metal, as many ruthenates and molybdates are.", "The remaining notes are on the crystal's structure and ground state.", "In its magnetic order, a distortion strains the crystal by up to 1.7% and shifts atoms by up to 0.06 Å, which is averaged out in the structure that is given.", "The crystal has moments on Ir, which has no U, and in our tests on such compounds the gap in r²SCAN+U was typically a third of HSE06's."]}, "run_times": {"this_property": ["HSE06 single point (18 atoms, 32 k-points, spin-polarised): 72 s on 16 vCPUs (Intel Xeon).", "r²SCAN+U single point with independent-particle optics, 2 runs (18 atoms, 192 k-points, spin-polarised): 4.3 min (1 k-point for the optics, 68 empty bands) and 37 min (98 empty bands, k·p interpolation between the k-points) on 16 vCPUs (Intel Xeon).", "Together these used 11 vCPU-hours."]}}